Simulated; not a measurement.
{"formula": "C12H14O6", "space_group": "P2_1/c", "property": "Bader charges", "method": {"name": "r²SCAN+rVV10, with Bader's analysis of the density", "program": "our DFT code", "known_error": "In our tests on over 100 crystals, our DFT code's and VASP's mean charges of an element differed by 0.01 e in the median, and by about 0.3 e at most, in perchlorates, where our DFT code's match a calculation with all the electrons."}, "notes": ["Sites are numbered by element in the order of the structure's list, and are given only where an element's atoms differ by 0.05 e or more.", "A Bader charge is not an oxidation state: in a salt it's usually smaller, and in an alloy it also counts how the atoms share the space.", "Our own script averages the atoms' charges, and gives any maximum of the density on a bond between two like atoms of a non-metal or metalloid to those atoms.", "The remaining notes are on the crystal's structure and ground state.", "In a crystal of molecules, the gap in r²SCAN+rVV10 was typically 35 to 45% narrower than by G₀W₀ in our tests."], "values": {"mean_charges_e": {"C": 0.45, "H": 0.13, "O": -1.2}, "charges_of_unlike_sites_e": {"C1": 1.67, "C2": 0.01, "C3": -0.01, "C4": 0.58, "C5": -0.01, "C6": 0.47, "H1": 0.03, "H2": 0.66, "H3": 0.05, "H4": 0.09, "H5": 0.02, "H6": 0.02, "H7": 0.01, "O1": -1.25, "O2": -1.21, "O3": -1.15}, "mean_basin_volumes_Å3": {"C": 8.2, "H": 5.5, "O": 15.5}}, "structure": {"cell": {"a": 3.815, "b": 15.617, "c": 9.551, "beta": 105.51}, "sites": [["C", "4e", 0.0279, 0.0046, 0.3048], ["C", "4e", 0.0309, 0.0052, 0.1498], ["C", "4e", 0.1425, 0.0638, 0.933], ["C", "4e", 0.1802, 0.0705, 0.0815], ["C", "4e", 0.3113, 0.7347, 0.7939], ["C", "4e", 0.4815, 0.2053, 0.0902], ["H", "4e", 0.0868, 0.731, 0.2206], ["H", "4e", 0.1707, 0.0585, 0.4887], ["H", "4e", 0.202, 0.6816, 0.8434], ["H", "4e", 0.256, 0.1118, 0.8765], ["H", "4e", 0.2469, 0.2367, 0.0161], ["H", "4e", 0.3432, 0.6803, 0.4742], ["H", "4e", 0.4886, 0.7083, 0.7323], ["O", "4e", 0.1374, 0.0525, 0.6493], ["O", "4e", 0.2024, 0.0662, 0.3875], ["O", "4e", 0.3565, 0.1359, 0.1627]], "relaxed_in": "r²SCAN+rVV10", "starting_structure": "a measured one from the Crystallography Open Database"}, "ground_state": {"method": "r²SCAN+rVV10", "program": "our DFT code", "energy_above_hull_meV_per_atom": 189, "magnetic_order": "none"}, "notes_on_the_results": {"notes": ["The basins leave out 2% of the cell, where the density is under 0.001 electrons per bohr³.", "The remaining notes are on the crystal's structure and ground state.", "Its volume ends 6% smaller than in the measured structure from which it began. The calculation leaves out thermal and zero-point expansion."]}, "run_times": {"this_property": ["Our DFT code, r²SCAN+rVV10 single point with Bader charges (64 atoms, 72 k-points): 41 s on 16 vCPUs (AMD EPYC)."]}}